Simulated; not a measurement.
{"formula": "NiPdCuSn", "space_group": "I-4m2", "property": "Mössbauer parameters", "of": {"nucleus": "119Sn"}, "method": {"name": "r²SCAN", "program": "dft", "known_error": "In our tests its isomer shifts missed 27 measured ones by 0.12 mm/s on average, and its splittings were typically a quarter off, and too large for tin(II)."}, "notes": ["The parameters are for atoms at rest. Velocities are for the γ ray of 23.87 keV. The splitting has the sign of eQVzz, for the excited level's tabulated quadrupole moment Q of −132 mb (Stone, IAEA, INDC(NDS)-0833, 2021).", "The isomer shift is against CaSnO₃ or SnO₂, from the density at the nucleus by a straight line that is fitted to the measured shifts of 27 sites. How well it ranks similar crystals hasn't been tested.", "Spin–orbit coupling is left out, which can move the gradients at and beside Sn. In our tests it moved some heavy elements' by next to nothing, and Bi's in Bi₂Se₃ by over half."], "values": {"sites": {"Sn": {"isomer_shift_mm_per_s": 1.39, "quadrupole_splitting_mm_per_s": 0.44, "Vzz_1e21_V_per_m2": -5.36, "asymmetry": 0, "Vzz_axis": "along c"}}}, "structure": {"cell": {"a": 3.92, "c": 7.385}, "sites": [["Ni", "2a", 0, 0, 0], ["Pd", "2b", 0, 0, 0.5], ["Cu", "2c", 0, 0.5, 0.25], ["Sn", "2d", 0, 0.5, 0.75]], "relaxed_in": "r²SCAN", "starting_structure": "a calculated one from the Alexandria database"}, "ground_state": {"method": "r²SCAN", "program": "dft", "energy_above_hull_meV_per_atom": 53, "magnetic_order": "none"}, "notes_on_the_results": {"notes": ["By Löwdin's projections, Sn's valence shell holds 1.42 s and 3.08 p electrons, of which the p orbital along the axis of Vzz holds 1.07 electrons, and the two across it 1.01 each on average. These counts move charge from anions to cations, so they compare only between sites with like neighbours, and to about 0.03 electron. In our tests an imbalance of under 0.2 electron followed the gradient poorly. In a few test crystals an s electron was worth about +3.6 mm/s of shift, and a p electron −0.4."]}, "run_times": {"this_property": ["r²SCAN single point with electric field gradients (4 atoms, 18,000 k-points): 43 s on 16 vCPUs (AMD EPYC).", "r²SCAN single point with electric field gradients (4 atoms, 6,615 k-points): 63 s on 4 vCPUs (AMD EPYC).", "r²SCAN single point (4 atoms, 3,888 k-points): 44 s on 4 vCPUs (AMD EPYC).", "Together these used 19 vCPU-minutes."]}}